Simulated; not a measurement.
{"material": "amorphous SiO₂/largely crystalline HfO₂ with an oxide layer of 75% Ag and 25% Sr", "family": "dipole layers between amorphous silica and largely crystalline hafnia", "design": {"dopant": "Ag", "codopant": "Sr", "share": 25}, "added_cations_1e14_per_cm2": {"Ag": 5.44, "Sr": 1.81}, "method": "Learned potentials made this structure. NEP89 quenched the two films, and PET-MAD relaxed them, and then, with every mass set to 25 u, melted the middle of the stack at 5000 K, held it at 3200 K for 4.5 ps, cooled it to 1400 K in 9 ps and then to 100 K, and relaxed it. r²SCAN at 500 eV (PAW, Γ point, dipole correction) then relaxed it for up to 12 steps, towards 0.12 eV/Å. Atoms tagged 0 stayed where the potentials put them, and those tagged 2 moved as one body. The undoped stacks' and crystalline oxides' values were calculated beforehand in the DFT code, with the same PAW files. A threshold shift is the vacuum step of a blank, which is the same stack with a layer of HfO₂, less this stack's.", "check_against_measurements": "This method missed its check: for six elements, differences between mean shifts were 0.32 V off, where 0.25 was allowed and predicting no change gives 0.44. That supports a large change's direction, and not its size. The other quantities are unchecked. No measured shift was compared for Ag. Measured with Sr alone, in other stacks: the most negative of five caps of unknown dose (Kirsch et al., Applied Physics Letters, 2008), whose shifts were 0.25 to 0.6 V in size (Sivasubramani et al., VLSI Symposium 2007).", "limits": "There is no silicon channel, gate metal or fixed charge, and the layer was put at the interface by hand. The potentials have no explicit long-range electrostatics. PET-MAD's energies favour large dipoles more than r²SCAN's do, so it probably exaggerates differences between layers. The slab's free faces can set its gap. The melt's height is fixed by an assumed volume for each oxide, which the added thickness mostly repeats.", "note": "This is one small glass. Its step scatters from glass to glass by 0.6 to 1.2 V, depending on the layer, so only the mean of many is a prediction. A state's shares are as the DFT code divides it among the atoms, and another division would give other shares.", "zero_of_the_shifts": "The blank only adds HfO₂ to HfO₂, which should shift nothing, yet its vacuum step lies 0.26 ± 0.05 V from that of the stack with no layer, for an unknown cause. So the zero of these shifts is unsure by about that much, and those from the blank were mostly more negative than the measured ones.", "threshold_shift_of_all_cells_V": {"mean": -1.051, "standard_error": 0.075, "cells": 123, "mean_from_the_stack_with_no_layer": -0.787}, "r2SCAN": {"vacuum_step_hafnia_less_silica_eV": -0.554, "slab_gap_eV": 2.649, "highest_filled_state_shares": {"O": 0.38, "Si": 0.01, "Hf": 0.02, "Ag": 0.59, "Sr": 0.0}, "lowest_empty_state_shares": {"O": 0.4, "Si": 0.03, "Hf": 0.03, "Ag": 0.51, "Sr": 0.03}, "threshold_shift_V": -1.086, "largest_force_left_eV_per_angstrom": 0.479, "dopants": {"Ag": {"effective_coordination_number": 2.04, "oxygen_bond_angstrom": 2.147, "share_of_its_oxygens_on_Si": 0.56, "share_of_its_oxygens_on_Hf": 0.44}, "Sr": {"effective_coordination_number": 4.01, "oxygen_bond_angstrom": 2.427, "share_of_its_oxygens_on_Si": 0.89, "share_of_its_oxygens_on_Hf": 0.11}}, "Si_O_Si_bridges": 43, "oxygens_on_one_Si": 10, "O_O_bonds": 0}, "HSE06_on_that_structure": {"vacuum_step_hafnia_less_silica_eV": -0.648, "slab_gap_eV": 3.706}, "structure_from_the_learned_potentials": {"cell_angstrom": [10.5, 10.5, 29.0], "elements": "O O Si O Si O Si O O O O Si O Si O O Si O O O O O O Si O O O O Si O O O Si Si Si O O Si O O Si O Si O O Si Si O O Si O Si Si O Si Si O O O O O O O O O O O Si O O Si Si O O Hf Hf O O O Hf Hf O O O O Hf Hf O Hf O Hf Hf O O O O O O O Hf Hf O O O O O O O O O Hf Hf O O O Hf Hf O O Hf O Hf O O O O Hf O Hf Hf O Hf Hf O O O O O Hf O Hf O O O Ag O Sr O Ag Sr Ag O O Ag O Ag Ag", "tags": "0000110011101101010100000011000010000101101100111010111101000110010010101112212211121221222121112122111121111221121212222122211122211222121212211111111111111", "positions_angstrom": [[2.664, 7.051, 7.621], [5.564, 3.476, 8.092], [6.219, 0.589, 7.122], [2.446, 10.055, 9.032], [4.118, 4.325, 12.852], [8.05, 10.098, 10.427], [6.163, 3.412, 6.592], [1.375, 8.033, 5.588], [9.646, 0.434, 12.6], [6.747, 6.388, 10.203], [10.043, 7.662, 12.359], [8.824, 4.387, 7.41], [4.915, 5.574, 12.155], [3.62, 3.356, 15.596], [7.292, 1.156, 8.234], [0.904, 5.676, 11.039], [5.41, 6.345, 6.098], [4.161, 7.021, 10.03], [6.736, 7.254, 5.789], [0.216, 10.329, 10.184], [0.376, 8.959, 7.84], [8.032, 5.595, 8.09], [9.531, 3.603, 8.65], [0.558, 3.048, 8.672], [3.46, 4.846, 8.671], [6.916, 9.828, 6.388], [3.807, 4.532, 14.447], [6.508, 1.726, 10.895], [0.179, 8.973, 6.241], [4.008, 6.889, 5.404], [3.392, 2.081, 8.692], [5.607, 4.732, 5.774], [1.158, 4.151, 11.543], [7.649, 8.38, 6.58], [3.836, 6.4, 8.548], [9.908, 4.815, 6.269], [5.872, 1.86, 6.125], [9.456, 0.288, 11.031], [5.21, 6.528, 7.697], [1.241, 8.038, 10.244], [6.382, 2.017, 16.09], [7.77, 8.082, 8.19], [5.428, 6.735, 11.115], [9.348, 6.929, 9.921], [9.162, 8.438, 5.942], [3.307, 0.58, 8.07], [7.941, 6.785, 9.158], [6.889, 6.706, 16.066], [0.076, 3.81, 12.694], [0.934, 4.253, 6.164], [2.669, 4.1, 12.152], [4.21, 3.451, 8.956], [7.559, 1.082, 9.847], [5.114, 3.001, 12.805], [1.03, 9.309, 9.258], [4.987, 2.11, 11.426], [0.987, 2.714, 5.542], [4.625, 3.385, 10.477], [1.383, 4.032, 7.693], [1.86, 5.415, 5.53], [4.829, 0.07, 7.818], [1.086, 3.165, 10.208], [8.962, 1.773, 10.41], [2.594, 0.757, 6.615], [7.766, 3.491, 6.61], [4.058, 0.865, 11.444], [0.278, 0.039, 5.735], [2.464, 6.873, 6.001], [5.693, 8.075, 11.934], [0.528, 1.597, 7.924], [0.081, 7.067, 10.983], [1.073, 1.298, 6.394], [4.573, 7.004, 19.92], [7.397, 2.659, 15.016], [8.8, 1.823, 19.388], [2.489, 8.697, 23.175], [1.018, 8.7, 21.782], [1.854, 0.038, 16.604], [8.989, 8.708, 21.574], [2.49, 1.696, 23.174], [0.616, 6.915, 18.001], [10.093, 10.381, 19.944], [2.362, 3.65, 16.588], [1.343, 10.449, 23.596], [2.403, 0.118, 19.592], [2.49, 5.194, 23.172], [10.406, 3.447, 22.059], [1.956, 5.557, 18.645], [7.743, 5.199, 23.159], [3.788, 6.946, 23.545], [5.152, 6.948, 22.069], [3.752, 1.706, 19.493], [3.786, 10.447, 23.55], [5.768, 0.493, 15.803], [10.013, 8.773, 17.876], [7.302, 8.845, 17.854], [8.989, 1.698, 21.577], [10.441, 1.755, 18.041], [1.021, 5.196, 21.776], [5.15, 10.448, 22.072], [8.766, 5.119, 19.518], [7.157, 1.669, 17.517], [7.641, 0.126, 19.536], [0.572, 6.707, 15.959], [3.735, 8.702, 21.589], [10.077, 6.983, 19.855], [9.973, 5.077, 17.866], [4.897, 3.389, 19.961], [4.251, 0.983, 17.72], [6.265, 8.699, 21.776], [5.154, 3.447, 22.069], [3.798, 5.048, 19.383], [10.25, 3.5, 19.947], [6.267, 1.696, 21.782], [7.733, 3.482, 19.404], [10.408, 6.948, 22.058], [3.637, 8.824, 19.468], [9.04, 6.951, 23.527], [6.597, 10.446, 23.594], [7.742, 8.699, 23.161], [8.993, 5.2, 21.574], [8.676, 8.765, 19.398], [1.342, 3.448, 23.596], [9.038, 10.451, 23.537], [3.739, 1.695, 21.588], [5.013, 10.41, 19.919], [3.612, 0.251, 15.733], [1.971, 8.344, 18.507], [7.744, 1.697, 23.165], [10.404, 10.451, 22.062], [3.787, 3.443, 23.545], [6.079, 7.076, 17.796], [0.89, 10.295, 18.291], [6.267, 5.199, 21.775], [6.598, 3.451, 23.59], [1.345, 6.945, 23.59], [7.538, 6.73, 19.211], [9.038, 3.449, 23.53], [0.968, 3.626, 18.11], [3.739, 5.194, 21.589], [6.142, 10.459, 18.078], [1.021, 1.699, 21.78], [6.599, 6.95, 23.589], [3.02, 9.56, 14.182], [0.378, 5.27, 14.315], [5.123, 3.101, 16.249], [3.537, 9.195, 11.756], [2.457, 3.191, 19.325], [7.113, 4.727, 15.518], [8.47, 2.625, 12.892], [1.845, 8.055, 15.04], [4.763, 8.746, 17.769], [4.869, 5.487, 17.835], [8.935, 7.011, 15.621], [3.281, 1.936, 14.868], [7.892, 8.037, 12.403], [0.962, 10.244, 13.559]]}, "structure_after_r2SCAN": {"cell_angstrom": [10.5, 10.5, 29.0], "elements": "O O Si O Si O Si O O O O Si O Si O O Si O O O O O O Si O O O O Si O O O Si Si Si O O Si O O Si O Si O O Si Si O O Si O Si Si O Si Si O O O O O O O O O O O Si O O Si Si O O Hf Hf O O O Hf Hf O O O O Hf Hf O Hf O Hf Hf O O O O O O O Hf Hf O O O O O O O O O Hf Hf O O O Hf Hf O O Hf O Hf O O O O Hf O Hf Hf O Hf Hf O O O O O Hf O Hf O O O Ag O Sr O Ag Sr Ag O O Ag O Ag Ag", "tags": "0000110011101101010100000011000010000101101100111010111101000110010010101112212211121221222121112122111121111221121212222122211122211222121212211111111111111", "positions_angstrom": [[2.664, 7.051, 7.621], [5.564, 3.476, 8.092], [6.219, 0.589, 7.122], [2.446, 10.055, 9.032], [4.105, 4.408, 12.718], [8.036, 10.089, 10.427], [6.163, 3.412, 6.592], [1.375, 8.033, 5.588], [9.523, 0.474, 12.615], [6.778, 6.388, 10.185], [10.106, 7.599, 12.318], [8.824, 4.387, 7.41], [4.954, 5.644, 12.087], [3.41, 3.415, 15.289], [7.292, 1.156, 8.234], [0.843, 5.602, 10.879], [5.41, 6.345, 6.098], [4.181, 7.066, 9.998], [6.736, 7.254, 5.789], [0.225, 10.236, 10.259], [0.376, 8.959, 7.84], [8.032, 5.595, 8.09], [9.531, 3.603, 8.65], [0.558, 3.048, 8.672], [3.46, 4.846, 8.671], [6.916, 9.828, 6.388], [3.65, 4.671, 14.251], [6.61, 1.805, 10.921], [0.179, 8.973, 6.241], [4.008, 6.889, 5.404], [3.392, 2.081, 8.692], [5.607, 4.732, 5.774], [1.177, 4.126, 11.455], [7.649, 8.38, 6.58], [3.836, 6.4, 8.548], [9.908, 4.815, 6.269], [5.872, 1.86, 6.125], [9.448, 0.253, 11.049], [5.21, 6.528, 7.697], [1.287, 7.975, 10.18], [6.172, 2.155, 15.709], [7.77, 8.082, 8.19], [5.467, 6.803, 11.069], [9.36, 6.974, 9.88], [9.162, 8.438, 5.942], [3.307, 0.58, 8.07], [7.956, 6.792, 9.145], [6.488, 6.885, 15.529], [0.12, 3.767, 12.61], [0.934, 4.253, 6.164], [2.711, 4.16, 11.937], [4.21, 3.451, 8.956], [7.582, 1.078, 9.839], [5.11, 3.09, 12.767], [1.039, 9.284, 9.261], [5.063, 2.158, 11.416], [0.987, 2.714, 5.542], [4.707, 3.413, 10.444], [1.383, 4.032, 7.693], [1.86, 5.415, 5.53], [4.829, 0.07, 7.818], [1.106, 3.082, 10.182], [9.028, 1.723, 10.34], [2.594, 0.757, 6.615], [7.766, 3.491, 6.61], [4.162, 0.899, 11.366], [0.278, 0.039, 5.735], [2.464, 6.873, 6.001], [5.752, 8.154, 11.846], [0.528, 1.597, 7.924], [0.11, 7.034, 10.919], [1.073, 1.298, 6.394], [4.213, 7.168, 19.365], [7.227, 2.817, 14.699], [8.428, 1.954, 18.854], [2.106, 8.846, 22.647], [0.635, 8.849, 21.253], [1.483, 0.193, 16.021], [8.606, 8.857, 21.046], [2.108, 1.844, 22.646], [0.248, 7.064, 17.499], [9.745, 10.524, 19.407], [2.108, 3.688, 16.22], [0.96, 10.597, 23.067], [2.042, 0.277, 19.037], [2.107, 5.342, 22.644], [10.023, 3.595, 21.531], [1.586, 5.696, 18.119], [7.36, 5.347, 22.631], [3.405, 7.095, 23.016], [4.77, 7.096, 21.541], [3.372, 1.884, 18.996], [3.403, 10.595, 23.022], [5.566, 0.637, 15.408], [9.633, 8.922, 17.346], [6.916, 8.977, 17.388], [8.606, 1.846, 21.049], [10.097, 1.889, 17.505], [0.638, 5.345, 21.248], [4.767, 10.596, 21.543], [8.383, 5.251, 18.988], [6.949, 1.77, 17.121], [7.287, 0.24, 19.103], [0.182, 6.941, 15.478], [3.352, 8.85, 21.061], [9.693, 7.134, 19.332], [9.609, 5.218, 17.339], [4.53, 3.548, 19.419], [3.934, 1.129, 17.26], [5.882, 8.847, 21.247], [4.771, 3.595, 21.54], [3.429, 5.203, 18.855], [9.872, 3.632, 19.414], [5.884, 1.844, 21.254], [7.362, 3.616, 18.914], [10.025, 7.096, 21.529], [3.261, 8.986, 18.941], [8.657, 7.099, 22.999], [6.214, 10.594, 23.065], [7.359, 8.848, 22.632], [8.61, 5.348, 21.046], [8.319, 8.889, 18.886], [0.96, 3.596, 23.067], [8.655, 10.599, 23.009], [3.356, 1.843, 21.06], [4.637, 10.556, 19.419], [3.433, 0.301, 15.34], [1.597, 8.503, 17.998], [7.361, 1.845, 22.636], [10.022, 10.599, 21.534], [3.404, 3.592, 23.016], [5.673, 7.228, 17.252], [0.512, 10.438, 17.752], [5.884, 5.347, 21.246], [6.215, 3.6, 23.062], [0.962, 7.094, 23.062], [7.152, 6.828, 18.634], [8.654, 3.598, 23.002], [0.603, 3.767, 17.639], [3.356, 5.342, 21.06], [5.817, 10.597, 17.65], [0.638, 1.847, 21.252], [6.216, 7.098, 23.06], [3.15, 9.451, 13.956], [0.158, 5.362, 14.054], [4.921, 3.203, 15.938], [3.571, 9.237, 11.658], [2.061, 3.35, 18.892], [6.819, 4.894, 15.032], [8.451, 2.745, 12.708], [1.611, 8.135, 14.519], [4.369, 8.954, 17.213], [4.462, 5.646, 17.285], [8.545, 7.163, 15.101], [3.117, 2.026, 14.485], [7.928, 8.062, 12.436], [0.352, 10.68, 14.185]]}, "run_times": ["melt and quench of 2 cells with the learned potential PET-MAD, 64 runs (157 atoms): 2,708 to 5,599 s each on 4 vCPUs (AMD EPYC, Intel Xeon).", "r²SCAN relaxation, 125 runs (157 atoms): 108 to 845 s each on 16 vCPUs (AMD EPYC, Intel Xeon).", "HSE06 single point, 4 runs (157 atoms): 424 to 968 s each on 16 vCPUs (AMD EPYC, Intel Xeon)."]}